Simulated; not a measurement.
{"formula": "Rb2SnAs2S6", "space_group": "P-3", "property": "electric field gradients and quadrupole couplings", "method": {"name": "r²SCAN+rVV10", "program": "dft", "known_error": "In our tests on 74 crystals, 83 quadrupole couplings of various elements lay typically 10% from the measured ones, and within 25% four times in five, though small ones can be far off."}, "notes": ["The gradients are for atoms at rest. Vzz is the tensor's principal value of largest size. A coupling is the size of eQVzz/h, for the isotope's tabulated quadrupole moment Q (Stone, IAEA, INDC(NDS)-0833, 2021).", "Spin–orbit coupling is left out, which can move the gradients at and beside Sn. In our tests it moved some heavy elements' by next to nothing, and Bi's in Bi₂Se₃ by over half.", "The remaining notes are on the crystal's structure and ground state.", "The gap in r²SCAN+rVV10 is typically 20 to 30% too narrow, by our tests."], "caution": "Some of these results are doubtful; see the notes after them.", "values": {"sites": {"Rb": {"Vzz_1e21_V_per_m2": -0.66, "asymmetry": 0.0, "isotope": "87Rb", "quadrupole_coupling_size_MHz": 2.14, "highest_NQR_line_MHz": 1.07}, "Sn": {"Vzz_1e21_V_per_m2": -1.46, "asymmetry": 0.0}, "As": {"Vzz_1e21_V_per_m2": -20.7, "asymmetry": 0.0, "Vzz_axis": "along c", "isotope": "75As", "quadrupole_coupling_size_MHz": 156, "highest_NQR_line_MHz": 77.9}, "S": {"Vzz_1e21_V_per_m2": -15.2, "asymmetry": 0.99, "isotope": "33S", "quadrupole_coupling_size_MHz": 25.6, "highest_NQR_line_MHz": 14.7}}}, "structure": {"cell": {"a": 6.742, "c": 7.421}, "sites": [["Rb", "2d", "1/3", "2/3", 0.394], ["Sn", "1a", 0, 0, 0], ["As", "2d", "1/3", "2/3", 0.93], ["S", "6g", 0.1316, 0.3361, 0.7776]], "relaxed_in": "r²SCAN+rVV10", "starting_structure": "a calculated one, made by putting other elements into a structure from the Materials Project or the Crystallography Open Database and relaxing it with the learned potential PET-OMat"}, "ground_state": {"method": "r²SCAN+rVV10", "program": "dft", "energy_above_hull_meV_per_atom": 0, "magnetic_order": "none"}, "notes_on_the_results": {"notes": ["By Löwdin's projections, As's p orbital along the axis of Vzz holds 1.19 electrons, and the two across it 0.82 each on average. These counts move charge from anions to cations, so they compare only between sites with like neighbours, and to about 0.03 electron. In our tests such counts followed large changes of a gradient, but not always those of about 10%.", "Where the asymmetry is near 1, Vzz's sign and axis say little."]}, "run_times": {"this_property": ["r²SCAN+rVV10 single point with electric field gradients (11 atoms, 150 k-points): 26 s on 4 vCPUs (Intel Xeon).", "r²SCAN+rVV10 single point (11 atoms, 150 k-points): 33 s on 4 vCPUs (Intel Xeon).", "Together these used 3.9 vCPU-minutes."]}}